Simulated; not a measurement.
{"formula": "Pd8AuSn6", "space_group": "R-3", "property": "Mössbauer parameters", "of": {"nucleus": "197Au"}, "method": {"name": "r²SCAN", "program": "dft", "known_error": "Those of linear gold(I) were 11 to 38% too small, and those of square-planar gold(III) up to 1.9 mm/s off, most of all where the measured one is near zero."}, "notes": ["Spin–orbit coupling is left out, which can move the gradients at and beside Au and Sn. In our tests it moved some heavy elements' by next to nothing, and Bi's in Bi₂Se₃ by over half."], "structure": {"cell": {"a": 7.81, "c": 16.454}, "sites": [["Pd", "6c", 0, 0, 0.3239], ["Pd", "18f", 0.0026, 0.3482, 0.7308], ["Au", "3a", 0, 0, 0], ["Sn", "18f", 0.0081, 0.3217, 0.2294]], "relaxed_in": "r²SCAN", "starting_structure": "a calculated one from the Alexandria database"}, "values": {"sites": {"Au": {"isomer_shift_mm_per_s": null, "quadrupole_splitting_mm_per_s": 1.86, "Vzz_1e21_V_per_m2": 17.6, "asymmetry": 0, "Vzz_axis": "along c"}}}, "ground_state": {"method": "r²SCAN", "program": "dft", "energy_above_hull_meV_per_atom": 75, "magnetic_order": "none"}, "notes_on_the_results": {"notes": ["The parameters are for atoms at rest. Velocities are for the γ ray of 77.3 keV. The splitting has the sign of eQVzz, for the ground level's tabulated quadrupole moment Q of +547 mb (Stone, IAEA, INDC(NDS)-0833, 2021).", "At Au the isomer shift comes out as +1.15 mm/s.", "By Löwdin's projections in the DFT code, Au's d orbitals hold 9.72 electrons, and dxy + dx²−y² − (dxz + dyz)/2 − dz² is −0.04, with z along the axis of Vzz. These counts move charge from anions to cations, so they compare only between sites with like neighbours, and to about 0.03 electron. A positive imbalance makes Vzz more positive, but uneven p orbitals, which aren't counted, often outweigh it.", "The isomer shift is against a source in Pt, from the density at the nucleus by a straight line that is fitted to the measured shifts of 12 sites. It misses those by nearly a fifth of their range, so the shift isn't given as a value."]}, "run_times": {"this_property": ["r²SCAN single point with electric field gradients (15 atoms, 640 k-points): 2.6 min on 4 vCPUs (Intel Xeon).", "r²SCAN single point with electric field gradients on a coarser k-mesh as a check (15 atoms, 324 k-points): 85 s on 4 vCPUs (Intel Xeon).", "r²SCAN single point (15 atoms, 324 k-points): 24 s on 16 vCPUs (Intel Xeon).", "Together these used 22 vCPU-minutes."]}}